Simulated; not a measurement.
{"fragment": "CoH(PF3)4", "formula": "CoP4HF12", "covered_by": "Si*, 22 in the cell, or 14.1 a nm²", "face": "CoSi(100)", "about": "Part of a network of reactions for the thermal atomic layer deposition of CoSi on itself. The slab was cut from the crystal at rev-vdW-DF2's lattice (a = 4.419 Å), and is 7.5 Å thick, with its lowest 50% of atoms held and Co and Si outermost. In rev-vdW-DF2 it had the lowest surface energy, by only 1 to 3%, of 29 endings of 6 low-index faces that aren't polar, each in its smallest cell, at chemical potentials midway between those of the film's equilibria with its two neighbouring solids. In rev-vdW-DF2's tests of this slab with Cl, CO and an adatom, a finer k-mesh than the energies' moved an energy of adsorption by up to 0.008 eV (0.5%), a wider cell (where the site was the same) by 0.005 eV (0.3%), and more held layers by 0.01 eV (0.7%), where the percentages are of those energies' mean size. The clean slab has no moment in rev-vdW-DF2, but r²SCAN+rVV10 has a magnetic state that is 20 meV an atom lower, which isn't used.", "method": "Plane-wave PAW DFT in our DFT code. rev-vdW-DF2 made the structures and vibrations, from starts that learned potentials proposed, and r²SCAN+rVV10, optB88-vdW and RPBE are single points on those structures. optB88-vdW is close kin to rev-vdW-DF2, so their agreement shows little. RPBE has no dispersion, so it binds large fragments too weakly, to the slab and to each other. A star marks what is adsorbed. Energies are electronic, with no zero-point energy unless they say so. PET-MAD ran with D3 dispersion. The slab is Co64Si64, with its lowest 64 atoms held, in a cell of 1.56 nm² by 30 Å, with a dipole correction. Its k-mesh is 2×2 shifted for structures and 2×2 shifted for energies, which are extrapolated from a Gaussian smearing of 0.2 eV. Each energy had a search for lower electronic states. rev-vdW-DF2's also tested for a magnet, and the other methods have spin only where it found one. In a bond or a structure the slab's atoms are marked (s) and the layer's (l), and z is from the slab's highest atom under the layer alone. Atoms count as bonded within 1.22 times the sum of their covalent radii plus 0.1 Å, and hollows of different stacking aren't told apart. Wavenumbers are with the slab held still, so by the reduced mass the stretch of a bond to one of its atoms is too low, by up to about half where that atom is much the lighter. The layer is held still too, so the stretch of a heavy atom's bond to one of its light atoms can be several times too low. The layer serves as the surface. Its atoms stay near their places in the lowest arrangement found in which all touch the slab, and none of the slab's moves by over about 1.8 Å. Each energy is taken against that layer alone. Whatever the equation names is added to the whole layer. Whether such a layer would form, or last at a process's temperature, isn't tested here.", "the_layer_alone_in_rev-vdW-DF2": {"copies_by_their_bonds": {"Si to 1 Co and 1 Si": 10, "Si to 2 Co and 2 Si": 4, "Si to 2 Co and 3 Si": 2, "Si to 1 Co": 2, "Si to 2 Co and 1 Si": 2, "Si to 1 Si": 2}, "contacts_of_bonding_length_between_copies": {"Si–Si": 30}}, "known_errors": ["Against 9 binding energies of H, O and small molecules on Ru, Rh and Ir, derived from measurements, the mean absolute error was 0.33 eV (29% of the mean size) in rev-vdW-DF2, 0.49 (43%) in r²SCAN+rVV10, 0.33 (29%) in optB88-vdW and 0.29 (25%) in RPBE. In rev-vdW-DF2, all of them were too strong. RPBE's error is mostly that of NH₃ and two alkanes, which it binds too weakly or not at all. In rev-vdW-DF2, 7 differences between them of over 0.2 eV (0.61 on average) were 25% off, and 100% had the right sign. So rev-vdW-DF2 missed our pass mark (0.2 eV and 25%, with differences under 50% off and 85% right in sign). Trends between faces are barely tested. No measured case had a halogen, a precursor or a large ligand, or was on Mo or a compound.", "In all 26 whole reactions that were checked against tabulated enthalpies (of metal halides, carbonyls and RuO₄), all four methods put the way from the gaseous precursor to the film too far uphill, by a mean 1.6 to 1.9 eV a molecule (47% to 57% of the mean size). Their spread doesn't show this error, and how it's shared among the steps is unknown.", "That check is of clean faces. Among spectators only two values were checked, water's binding among O on Ru and CO's barrier to burning among O on Rh (with 0.44 of a layer, against the measured 0.5), and the mean absolute error was 0.18 eV (20% of the mean size) in rev-vdW-DF2, 0.33 (37%) in r²SCAN+rVV10, 0.18 (21%) in optB88-vdW and 0.27 (30%) in RPBE. These are too few for a pass.", "A lower arrangement may exist. A fragment that is no step's reactant has seldom had such a start.", "Of 161 random states and tops on covered faces, a search twice as long from another seed found one lower by over 0.1 eV for 29 (18%), by 1.12 eV at most, and only a higher one for 25. It found one for 1 of the 2 that had none.", "In 14 random cases with no spin in the narrower cells, VASP's r²SCAN+rVV10 gave the saddles' heights over their two ends within 0.008 eV of this program's on average (1.0% of their mean size), and 0.04 eV at worst."], "search": "The learned potential PET-MAD relaxed 112 starts, and then 96 changes to the lowest. The starts brought the free molecule down onto the layer, so a lower form may lie behind a barrier. Another learned potential relaxed the lowest again, with more starts. DFT relaxed 4 of the proposed structures.", "reaction": "CoH(PF3)4(g) → CoH(PF3)4*", "its_energy_eV": {"covered": {"rev-vdW-DF2": -0.65, "r²SCAN+rVV10": -0.69, "optB88-vdW": -0.85, "RPBE": 0.28, "range": "1.13 eV, 183% of their mean size (0.20 eV without RPBE)", "signs": "differ, but only by RPBE's"}, "clean": {"rev-vdW-DF2": -0.72, "r²SCAN+rVV10": -0.84, "optB88-vdW": -0.95, "RPBE": 0.58}}, "rise_from_the_clean_face_eV": {"rev-vdW-DF2": 0.07, "r²SCAN+rVV10": 0.15, "optB88-vdW": 0.09, "RPBE": -0.3, "range": "0.45 eV, 295% of their mean size (0.08 eV without RPBE)", "signs": "differ, but only by RPBE's"}, "in_rev-vdW-DF2": {"bonded": "no bond to the slab", "bonded_on_the_clean_face": "no bond to the slab", "bonds_to_the_slab_Å": "none, and the nearest contact is 2.69 Å", "own_bonds_Å": {"Co1–P3": 2.06, "F2–P3": 1.58, "P3–F4": 1.58, "P3–F5": 1.58, "Co1–P7": 2.06, "F6–P7": 1.58, "P7–F8": 1.58, "P7–F9": 1.58, "Co1–P11": 2.08, "F10–P11": 1.57, "P11–F12": 1.57, "P11–F13": 1.57, "Co1–P15": 2.06, "F14–P15": 1.58, "P15–F16": 1.58, "P15–F17": 1.58, "Co1–H18": 1.52}, "bader_charge_e": -0.18, "bader_charges_e": {"Co1": 0.0, "F2": -0.81, "P3": 2.38, "F4": -0.81, "F5": -0.79, "F6": -0.81, "P7": 2.37, "F8": -0.81, "F9": -0.79, "F10": -0.79, "P11": 2.4, "F12": -0.79, "F13": -0.79, "F14": -0.81, "P15": 2.37, "F16": -0.79, "F17": -0.81}, "work_function_eV": {"the_layer_alone": 4.49, "with_it": 4.53}, "wavenumbers_cm-1": "12 13 17 27 29 30 34 37 44 46 51 55 71 72 77 176 182 182 204 212 214 215 222 224 329 332 333 342 347 350 356 359 388 388 398 489 490 501 506 643 668 789 792 805 810 814 816 821 822 845 855 858 891 1775", "structure_Å": "Co1 0.00 0.00 5.90; F2 3.08 -0.07 5.23; P3 1.91 0.77 5.88; F4 2.18 2.12 5.09; F5 2.65 1.16 7.22; F6 0.93 -2.79 4.78; P7 -0.27 -1.99 5.43; F8 -1.37 -2.38 4.36; F9 -0.66 -3.05 6.53; F10 -0.22 1.24 8.79; P11 -0.33 -0.08 7.95; F12 -1.73 -0.58 8.48; F13 0.58 -1.00 8.83; F14 -1.21 2.48 4.35; P15 -1.51 1.30 5.36; F16 -2.26 2.16 6.46; F17 -2.80 0.74 4.64; H18 0.28 0.02 4.40"}, "run_times": ["a search for a fragment's layers with the learned potential PET-MAD (160 atoms): 7,965 s on 16 vCPUs (AMD EPYC).", "anneals by molecular dynamics, and relaxations with a learned potential, and not DFT (150 atoms): 121 s on one shared H100.", "relaxations with a learned potential, and not DFT, 2 runs (150 to 168 atoms): 2 to 34 s each on one shared H100.", "rev-vdW-DF2 relaxation of a slab in our DFT code, 8 runs (150 to 168 atoms): 144 to 2,271 s each on 16 vCPUs (AMD EPYC, Intel Xeon).", "rev-vdW-DF2 single point on a slab in our DFT code, with a search for lower electronic states, 4 runs (150 to 168 atoms): 52 to 1,155 s each on 16 vCPUs (AMD EPYC).", "a search for a fragment's poses with the learned potential PET-MAD (168 atoms): 2,431 s on 16 vCPUs (Intel Xeon).", "r²SCAN+rVV10 single point on a slab in our DFT code, with a search for lower electronic states, 2 runs (150 to 168 atoms): 452 to 496 s each on 16 vCPUs (Intel Xeon).", "optB88-vdW single point on a slab in our DFT code, with a search for lower electronic states, 2 runs (150 to 168 atoms): 60 to 72 s each on 16 vCPUs (AMD EPYC).", "RPBE single point on a slab in our DFT code, with a search for lower electronic states, 2 runs (150 to 168 atoms): 80 to 133 s each on 16 vCPUs (Intel Xeon).", "rev-vdW-DF2 force constants of an adsorbate by finite differences in our DFT code, 3 runs (168 atoms): 1,131 to 1,879 s each on 16 vCPUs (AMD EPYC, Intel Xeon)."]}